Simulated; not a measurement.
{"formula": "RbAl2F7", "space_group": "P2/m", "property": "band gap", "method": {"name": "HSE06, without phonons or spin–orbit coupling, but for the values that name the coupling", "program": "dft"}, "notes": ["Coordinates of k are in the reciprocal axes of the conventional cell."], "values": {"band_gap_eV": 9.22, "gap_type": "indirect", "valence_top_at": "zone-boundary point k = (0.5, 0.5, −0.5)", "conduction_bottom_at": "Γ", "least_direct_gap_eV": 9.27, "least_direct_gap_at": "Γ", "band_gap_with_spin_orbit_eV": 9.22}, "structure": {"cell": {"a": 5.811, "b": 3.645, "c": 6.78, "beta": 102.46}, "sites": [["Rb", "1a", 0, 0, 0], ["Al", "2n", 0.3111, 0.5, 0.6073], ["F", "1f", 0, 0.5, 0.5], ["F", "2m", 0.3082, 0, 0.5949], ["F", "2n", 0.2737, 0.5, 0.8511], ["F", "2n", 0.3652, 0.5, 0.3438]], "relaxed_in": "r²SCAN", "starting_structure": "a calculated one from the Alexandria database"}, "ground_state": {"method": "r²SCAN", "program": "dft", "energy_above_hull_meV_per_atom": 42, "band_gap_eV": 7.86, "magnetic_order": "none"}, "notes_on_the_results": {"notes": ["Spin–orbit coupling doesn't change the gap in r²SCAN on this structure, and so is taken not to change HSE06's."], "on_the_method": {"known_error": "In our tests on 19 halides to which it gave over 6 eV, HSE06 was 2 eV narrower than the measured gap on average."}}, "run_times": {"this_property": ["HSE06 single point with band energies (10 atoms, 50 k-points, bands at 6 k-points): 10 s on 16 vCPUs (Intel Xeon).", "r²SCAN+SOC single point with band energies (10 atoms, 72 k-points, with a search for the band edges over many further k-points): 5 s on 16 vCPUs (AMD EPYC).", "Together these used 4.0 vCPU-minutes.", "Of these, the runs added for a study of the band edges with spin–orbit coupling (methods run: r²SCAN+SOC) used 80 vCPU-seconds.", "A calculation may also rest on runs that weren't added for it."]}}